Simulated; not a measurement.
{"formula": "Li", "space_group": "Im-3m", "property": "sound speeds, the Debye temperature, and rough estimates of the thermal conductivity", "method": {"name": "Christoffel's equation for sound, starting from the crystal as relaxed in r²SCAN", "program": "dft", "run_in": "r²SCAN", "by_quantity": ["Debye temperature, longitudinal speed of sound, transverse speed of sound: r²SCAN, from the elastic constants"], "in_general": "The elastic constants, from strained cells in the ground state's own method, give the speeds and the Debye temperature. Cahill's model gives the conductivity of a glass, and Slack's formula a rough one for the crystal, with no scattering calculated and the anharmonicity guessed from Poisson's ratio. In our test on 51 measured crystals, with r²SCAN's elastic constants, Slack's was typically off by a factor of 2.6, either way. The ground state's own program gives the stresses. Our own scripts fit the elastic constants to them, and apply the published formulas."}, "structure": {"cell": {"a": 3.477}, "sites": [["Li", "2a", 0, 0, 0]], "relaxed_in": "r²SCAN", "starting_structure": "a measured one from the Crystallography Open Database"}, "values": {"longitudinal_sound_speed_of_a_polycrystal_in_km/s": 5.9, "shear_sound_speed_of_a_polycrystal_in_km/s": 2.88, "Debye_mean_of_the_sound_speeds_in_km/s": 2.89, "highest_sound_speed_in_any_direction_in_km/s": 7.13, "lowest_sound_speed_in_any_direction_in_km/s": 1.3, "acoustic_impedance_of_a_polycrystal_in_MRayl": 3.2, "Debye_temperature_from_the_elastic_constants_in_K": 312, "least_lattice_thermal_conductivity_at_300_K_by_Cahill's_model_in_W/(m_K)": 0.76, "lattice_thermal_conductivity_at_300_K_by_Slack's_formula_in_W/(m_K)": null}, "notes_on_the_results": {"notes": ["Sound, from the elastic constants by the DFT code's r²SCAN: in a polycrystal 5.90 km/s lengthwise and 2.88 in shear, from a bulk modulus of 13.0 GPa, a shear modulus of 4.5 GPa and a density of 0.55 g/cm³. Its acoustic impedance is 3.2 MRayl.", "The three waves' speeds in km/s are 5.10, 4.50 and 4.50 along a. Over all directions they range from 1.30 to 7.13.", "Debye temperature: 312 K, from a mean speed of 2.89 km/s, which is over the single crystal's directions and weights the slowest waves most.", "Cahill's model gives 0.76 W/(m K) at 300 K for the conductivity that its lattice would have as a glass, which is roughly the least that it could have.", "In r²SCAN it is a metal, whose electrons carry and scatter heat, so Slack's estimate is left out."]}, "run_times": {"this_calculation": ["r²SCAN relaxation in a fixed cell for the elastic constants, 2 runs (1 atom, 27×27×27 k-mesh, 1 step): 3 to 7 s each on 16 vCPUs (AMD EPYC)."]}}